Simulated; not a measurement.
{"formula": "CoPtRuO6", "space_group": "P-31c", "property": "magnetic ground state among collinear orders", "method": {"name": "r²SCAN+U (U = 2.3 eV on Co)", "program": "dft", "known_error": "On oxides and halides with a U in our tests, it told rightly whether a magnet has a net moment or is an antiferromagnet in 158 of 184, missed measured ordered moments by 0.3 μB on average, and gave an order to 10 of 11 that really have none. Its competing phases and elements may have used one too. Put on one zero, their energies agreed within 0.13 meV per atom in nine of ten, but about one magnetic run in fifty ended in another state."}, "notes": ["The moments are spins alone, and a site's is that within a sphere whose radius is about 0.4 of its atom's shortest bond. That holds only a third to three quarters of a 4d or 5d ion's spin.", "The values with spin–orbit coupling rest on a further run, with no atom moved and the spins started along c. All the others leave it out.", "The polarisation is averaged over about 0.1 eV.", "Moments that are too large can reverse the polarisation's sign, as they do in iron.", "The magnetic orders were compared without spin–orbit coupling, which is strong on Ru, and can change which is lowest."], "caution": "Some of these results are doubtful; see the notes after them.", "values": {"magnetic_order": "ferrimagnetic", "kind_of_order_is_decided_in_this_method": false, "net_moment_μB_per_formula_unit": 0.42, "magnetisation_T": 0.051, "site_moments_μB": {"Co": -2.51, "Pt": 0.15, "Ru": 1.36, "O": 0.16}, "spin_polarisation_at_fermi_level_percent": 4, "with_spin_orbit": {"sizes_of_spin_moments_μB": {"Co": 2.51, "Ru": 1.35, "O": 0.15}, "net_spin_moment_μB_per_formula_unit": 0.31}, "without_it_on_the_same_k_points": {"sizes_of_spin_moments_μB": {"Co": 2.51, "Ru": 1.36, "O": 0.16}, "net_spin_moment_μB_per_formula_unit": 0.4}, "list_of_orders": [{"order": "the ground state's order (spins opposed in all of the Co–Ru pairs at 3.65 Å, none of the Co–Co pairs at 4.31 Å and none at 5.10 Å)", "energy_meV_per_magnetic_atom": -39}, {"order": "spins opposed in 2/3 of the Co–Ru pairs at 3.65 Å, none of the Co–Co pairs at 4.31 Å and 2/3 at 5.10 Å", "energy_meV_per_magnetic_atom": -27}, {"order": "spins opposed in half of the Co–Ru pairs at 3.65 Å, none of the Co–Co pairs at 4.31 Å and none at 5.10 Å", "energy_meV_per_magnetic_atom": -21}, {"order": "parallel spins", "energy_meV_per_magnetic_atom": 0}]}, "structure": {"cell": {"a": 5.077, "c": 8.609}, "sites": [["Co", "2b", 0, 0, 0], ["Pt", "2c", "1/3", "2/3", 0.25], ["Ru", "2d", "2/3", "1/3", 0.25], ["O", "12i", 0.006, 0.3506, 0.6274]], "relaxed_in": "r²SCAN+U (U = 2.3 eV on Co)", "starting_structure": "a calculated one from the Alexandria database"}, "ground_state": {"method": "r²SCAN+U", "program": "dft", "energy_above_hull_meV_per_atom": 88}, "notes_on_the_results": {"notes": ["By their coarse meshes of k-points, the list's energies can be several meV off.", "The magnetic order is undecided, since the lowest states are too close to rank with confidence. One of them has opposed spins and no net moment, and the values are for another. Spins are opposed in all of the Co–Ru pairs at 3.64 Å and in none of the Co–Co pairs at 4.30 Å.", "This is the lowest state found from 23 collinear starts. The list's distances and energies, per Co or Ru atom, are from rougher runs with fewer k-points, on the structure relaxed from parallel spins. With the two compared states relaxed and with the full k-points, this state lies 48 meV per Co or Ru atom below parallel spins. The list leaves out further states, from −16.9 up.", "The electrons with a U may settle in several states, and this is the lowest that a search found in this cell.", "It isn't a half-metal: the majority spin has a gap of 1.98 eV, but the Fermi level lies 0.15 eV below it.", "The crystal comes out as a metal with its U, which suits insulators: a U favours moments, and an order of charges or orbitals that would open a gap can be missed."]}}